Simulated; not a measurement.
{"formula": "Zr6FeAl2H10", "space_group": "P-62c", "property": "magnetic ground state among collinear orders", "method": {"name": "r²SCAN", "program": "dft", "known_error": "On metals of V to Ni other than oxides and halides in our tests, it told rightly whether a magnet has a net moment or is an antiferromagnet in 82 of 96, made strong magnets' net moments 14% too large on average, and gave moments to 13 of 22 that have no magnetic order. Its competing phases and elements may have used any of our builds. Put on one zero, their energies agreed within 0.13 meV per atom in nine of ten, but about one magnetic run in fifty ended in another state."}, "notes": ["The moments are spins alone, and a site's is that within a sphere whose radius is about 0.4 of its atom's shortest bond.", "Plain r²SCAN's moments in the antiferromagnetic metals that we tested were about right where the measured ones are large, but 1 to 2 μB too high where those are about 2 μB or less. Plain r²SCAN also gives moments, small or large, to many metals that have no magnetic order."], "caution": "Some of these results are doubtful; see the notes after them.", "structure": {"cell": {"a": 8.115, "c": 7.104}, "sites": [["Zr", "6g", 0.2606, 0, 0], ["Zr", "6h", 0.049, 0.6235, 0.25], ["Fe", "2b", 0, 0, 0.25], ["Al", "4f", "1/3", "2/3", 0.5534], ["H", "2a", 0, 0, 0], ["H", "6g", 0.7184, 0, 0], ["H", "6h", 0.1167, 0.4089, 0.25], ["H", "6h", 0.2402, 0.1198, 0.25]], "relaxed_in": "r²SCAN", "starting_structure": "a calculated one from the Materials Cloud three-dimensional crystals database, as copied in the data set Massive Atomic Diversity"}, "values": {"magnetic_order": "antiferromagnetic", "kind_of_order_is_decided_in_this_method": true, "net_moment_μB_per_formula_unit": 0.0, "site_moments_μB": {"Fe": [1.58, -1.58]}, "list_of_orders": [{"order": "the ground state's order (spins opposed in all of the Fe–Fe pairs at 3.55 Å and none at 8.12 Å)", "energy_meV_per_magnetic_atom": -40}, {"order": "spins opposed in all of the Fe–Fe pairs at 3.55 Å and 2/3 at 8.12 Å", "energy_meV_per_magnetic_atom": -39}, {"order": "spins opposed in half of the Fe–Fe pairs at 3.55 Å and none at 8.12 Å", "energy_meV_per_magnetic_atom": -16.9}, {"order": "spins opposed in half of the Fe–Fe pairs at 3.55 Å and 2/3 at 8.12 Å", "energy_meV_per_magnetic_atom": -5.6}, {"order": "parallel spins", "energy_meV_per_magnetic_atom": 0}]}, "ground_state": {"method": "r²SCAN", "program": "dft", "energy_above_hull_meV_per_atom": 130}, "notes_on_the_results": {"notes": ["By their coarse meshes of k-points, the list's energies can be several meV off.", "Spins are opposed in all of the Fe–Fe pairs at 3.55 Å. The spins form alternating (001) layers, 3.6 Å apart.", "This is the lowest state found from 12 collinear starts. The list's distances and energies, per Fe, are from rougher runs with fewer k-points, on the structure relaxed from parallel spins. With the two compared states relaxed and with the full k-points, this state lies 44 meV per Fe below parallel spins. The list leaves out further states, from +33 up."]}}